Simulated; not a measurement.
{"material": "amorphous Si₇₇H₁₂N₁₁ at 2.251 g/cm³", "nominal_atomic_percent": {"H": 12.0, "N": 11.0, "Si": 77.0}, "how_its_cells_were_made": "Learned potentials (NEPs) cooled 6 melts of about 109 atoms (starting temperature 3000 to 3300 K) at 7.3 to 440 K/ps, at the stated density. Of several coolings of each, the amorphous one of lowest energy was annealed by the learned potential PET-MAD. The amorphous ones were 5 from NEP89 and 1 from the NEP fitted to PBEsol. VASP, in r²SCAN+rVV10 without spin, then relaxed each glass's atoms at 0 K. Springs hindered gas molecules from forming while it was hot. The density is an input. So fast a quench leaves far more dangling bonds than a real film has, and the composition may really crystallise or unmix.", "cell": "Number 6 of 6. One cell's values scatter about the glass's.", "atoms_in_the_cell": {"H": 12, "N": 12, "Si": 82}, "structure": {"method": "A learned potential's quench, last relaxed in r²SCAN+rVV10 by our DFT code.", "cubic_cell_side_angstrom": 12.236, "positions_angstrom": {"H": [[11.56, 7.03, 5.71], [6.47, 9.96, 7.5], [11.27, 8.48, 7.63], [4.91, 1.62, 2.05], [9.69, 6.37, 12.11], [4.86, 11.22, 9.23], [0.86, 0.85, 5.09], [0.68, 2.43, 5.97], [0.73, 7.26, 4.61], [6.93, 3.74, 5.52], [6.12, 12.2, 3.11], [11.98, 6.2, 7.78]], "N": [[7.2, 6.03, 7.43], [7.49, 6.64, 4.61], [9.06, 9.35, 8.84], [9.39, 6.5, 9.43], [9.08, 8.02, 6.28], [3.68, 11.6, 2.15], [9.75, 5.4, 6.7], [6.49, 3.41, 6.38], [8.7, 3.9, 8.83], [2.38, 8.99, 11.15], [6.19, 1.11, 7.99], [9.96, 10.51, 6.5]], "Si": [[10.48, 12.17, 10.41], [9.98, 0.3, 2.19], [12.03, 8.46, 10.05], [4.0, 9.35, 11.63], [7.66, 3.11, 2.55], [10.22, 3.81, 6.13], [4.88, 3.99, 0.85], [0.57, 6.51, 8.97], [5.44, 3.94, 3.15], [11.44, 9.52, 4.11], [4.97, 7.57, 0.5], [3.26, 8.5, 3.75], [0.24, 3.7, 5.35], [8.99, 8.66, 1.89], [5.3, 8.12, 2.7], [7.91, 0.55, 7.91], [6.65, 11.39, 0.75], [1.88, 2.97, 2.16], [3.03, 2.63, 8.28], [2.35, 4.78, 5.27], [8.75, 5.5, 8.14], [9.66, 8.16, 9.97], [6.65, 4.37, 11.49], [7.38, 7.3, 6.21], [0.91, 5.18, 2.31], [1.84, 12.08, 10.08], [1.22, 6.19, 0.31], [6.1, 9.29, 6.21], [4.36, 11.34, 0.53], [11.41, 1.67, 0.57], [9.88, 0.85, 4.47], [8.71, 3.69, 10.61], [9.64, 3.12, 3.96], [4.73, 0.48, 3.0], [7.83, 0.37, 5.53], [7.16, 10.22, 10.99], [0.98, 8.47, 12.07], [5.02, 1.73, 9.18], [4.04, 1.14, 5.13], [10.68, 10.28, 2.08], [0.2, 11.97, 11.77], [1.88, 6.6, 3.93], [9.35, 9.56, 5.08], [7.01, 6.54, 12.23], [3.22, 2.48, 0.19], [8.36, 8.38, 11.86], [3.84, 0.65, 11.08], [11.36, 1.75, 9.16], [3.48, 8.78, 8.23], [0.02, 5.21, 10.8], [2.8, 11.36, 5.25], [2.35, 3.34, 10.43], [2.42, 10.64, 2.93], [11.85, 3.41, 3.04], [3.55, 5.84, 0.26], [5.15, 9.82, 9.69], [1.19, 1.14, 8.21], [6.99, 9.78, 2.47], [11.15, 11.36, 5.54], [8.7, 11.0, 9.42], [1.81, 9.75, 9.66], [6.31, 6.13, 3.4], [3.58, 4.82, 7.19], [9.95, 9.12, 7.43], [0.92, 12.15, 6.27], [3.34, 3.08, 4.02], [10.13, 6.69, 5.61], [3.79, 9.34, 5.95], [0.58, 10.33, 1.2], [8.94, 6.72, 3.52], [7.97, 5.39, 1.85], [5.47, 4.02, 9.59], [6.06, 1.71, 6.33], [8.01, 1.09, 1.16], [3.6, 5.29, 10.28], [7.29, 10.51, 4.65], [9.32, 1.64, 11.55], [2.84, 6.56, 8.54], [9.43, 2.51, 7.99], [0.12, 2.94, 10.97], [9.99, 5.59, 10.87], [5.99, 4.72, 7.44]]}}, "density": {"method": "It's an input.", "g_per_cm3": 2.25}, "pressure": {"method": "The static pressure at that density, in r²SCAN+rVV10 by our DFT code.", "known_error": "It was within 1.5 GPa of VASP's in 19 films. It depends on the quench, and isn't a prediction of a deposited film's stress.", "gpa": 0.5}, "thermal_conductivity": {"method": "Calculated by the harmonic theory of Allen and Feldman, in r²SCAN+rVV10 without spin, by our plane-wave PAW DFT code. That relaxed the cell's atoms again at its volume, to 0.003 eV/Å, and found its force constants by perturbation theory, at 500 eV and the k-point (¼, ¼, ¼). They were interpolated to 4×4×4 wavevectors, with the long-ranged forces of the Born charges. A mode's diffusivity sums its couplings to the others by the heat flux, and we gave that sum's delta function a Gaussian's standard deviation of 1.2 meV, which is four spacings of the lower half of the modes. The modes have Bose–Einstein statistics, and the structure is frozen at every temperature. Anharmonicity, the long free paths of sound waves, any electrons' heat and a film's interfaces are left out.", "known_error": "It failed its check, and can read far too low. For 17 films of silicon nitride, silicon and carbon at room temperature, it gave a median 0.7 of the measured value, and 0.4 to 1.0 for eight in ten. It told them apart no better than one constant does. Hydrogenated silicon came out at a third of the measured value, and a bulk diamond-like carbon at under a tenth. Three carbon films read 0.8 to 1.5 at room temperature, and 0.4 to 0.9 at 100 K.", "cautions": ["Some of these results are doubtful; see the notes after them."], "at_300_k_w_per_m_k": 0.641, "along_x_y_and_z_at_300_k_w_per_m_k": [0.647, 0.645, 0.631], "by_temperature_w_per_m_k": {"100 K": 0.376, "150 K": 0.497, "200 K": 0.569, "250 K": 0.613, "300 K": 0.641, "400 K": 0.673, "500 K": 0.689, "600 K": 0.698}, "notes_on_the_results": {"cautions": ["In this cell, halving or doubling the Gaussian changes the value at 100 K by 14%."]}}, "dielectric_response": {"method": "Perturbation theory in r²SCAN+rVV10 by our DFT code, on a shifted 2×2×2 mesh, with the ions' part from the harmonic modes at Γ. One soft mode can dominate that part in a cell.", "known_error": "These weren't checked against measurements, and defect levels in a quenched cell's gap can inflate them. In 16 cells the electronic constant was a median 7% above that of a method in VASP, and the static one 11%.", "electronic_dielectric_constant": 12.6, "static_dielectric_constant": 14.4, "mean_born_charges_e": {"H": -0.54, "N": -3.41, "Si": 0.58}}, "run_times": ["r²SCAN+rVV10 relaxation, perturbation theory with a field and Allen–Feldman sums in our DFT code (106 atoms): 865 s on 16 vCPUs (AMD EPYC)."]}